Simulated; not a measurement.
{"formula": "NbSnSb", "space_group": "Fmmm", "property": "Mössbauer parameters", "of": {"nucleus": "119Sn"}, "method": {"name": "r²SCAN", "program": "dft", "known_error": "In our tests its isomer shifts missed 27 measured ones by 0.12 mm/s on average, and its splittings were typically a quarter off, and too large for tin(II)."}, "notes": ["The parameters are for atoms at rest. Velocities are for the γ ray of 23.87 keV. The splitting has the sign of eQVzz, for the excited level's tabulated quadrupole moment Q of −132 mb (Stone, IAEA, INDC(NDS)-0833, 2021).", "The isomer shift is against CaSnO₃ or SnO₂, from the density at the nucleus by a straight line that is fitted to the measured shifts of 27 sites. How well it ranks similar crystals hasn't been tested.", "Spin–orbit coupling is left out, which can move the gradients at and beside Sn and Sb. In our tests it moved some heavy elements' by next to nothing, and Bi's in Bi₂Se₃ by over half.", "The remaining notes are on the crystal's structure and ground state.", "r²SCAN puts grey tin, the reference for Sn, about 0.1 eV per atom too far below white tin, the metal (against the real difference in Mehl et al., arXiv:2010.07168). So a metal's formation energy can be about 0.1 eV too high for each Sn atom, as our fit to measured intermetallics also finds, with a wide scatter. That changes its energy above the hull only where elemental Sn is a competing phase."], "caution": "The crystal's structure or ground state is in some doubt; see the notes after the results.", "structure": {"cell": {"a": 5.711, "b": 9.456, "c": 9.831}, "sites": [["Nb", "8f", 0.25, 0.25, 0.25], ["Sn", "8h", 0, 0.1539, 0], ["Sb", "8i", 0, 0, 0.3507]], "relaxed_in": "r²SCAN", "starting_structure": "a calculated one from the Materials Project"}, "values": {"sites": {"Sn": {"isomer_shift_mm_per_s": 2.06, "quadrupole_splitting_mm_per_s": 1.57, "Vzz_1e21_V_per_m2": -17.4, "asymmetry": 0.75, "Vzz_axis": "along c"}}}, "ground_state": {"method": "r²SCAN", "program": "dft", "energy_above_hull_meV_per_atom": 36, "magnetic_order": "none"}, "notes_on_the_results": {"notes": ["By Löwdin's projections, Sn's valence shell holds 1.43 s and 2.64 p electrons, of which the p orbital along the axis of Vzz holds 1.01 electrons, and the two across it 0.81 each on average. These counts move charge from anions to cations, so they compare only between sites with like neighbours, and to about 0.03 electron. In our tests an imbalance of under 0.2 electron followed the gradient poorly. In a few test crystals an s electron was worth about +3.6 mm/s of shift, and a p electron −0.4.", "The remaining notes are on the crystal's structure and ground state.", "Another structure of this formula, one from Alexandria in space group Fddd, lies 16 meV per atom below the crystal."]}, "run_times": {"this_property": ["r²SCAN single point with electric field gradients (6 atoms, 2,880 k-points): 14 s on 16 vCPUs (AMD EPYC).", "r²SCAN single point with electric field gradients (6 atoms, 1,372 k-points): 28 s on 4 vCPUs (AMD EPYC).", "r²SCAN single point (6 atoms, 9×9×9 k-mesh): 19 s on 4 vCPUs (AMD EPYC).", "Together these used 6.9 vCPU-minutes."]}}